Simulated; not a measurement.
{"step": "CH3CH2OH* → CH3CHOH* + H*", "covered_by": "F*, 10 in the cell, or 9.9 a nm²", "face": "Rh(111)", "about": "Part of a network of reactions for the thermal atomic layer deposition of Rh on itself. The slab was cut from the crystal at rev-vdW-DF2's lattice (a = 3.811 Å), and is 6.6 Å thick, with its lowest 50% of atoms held. In rev-vdW-DF2's tests of this slab with Cl, CO and an adatom, a finer k-mesh than the energies' moved an energy of adsorption by up to 0.01 eV (0.6%), a wider cell (where the site was the same) by 0.04 eV (2.1%), and more held layers by 0.06 eV (3.0%), where the percentages are of those energies' mean size. The clean slab has no moment in rev-vdW-DF2, but r²SCAN+rVV10 has a magnetic state that is 3 meV an atom lower, which isn't used.", "method": "Plane-wave PAW DFT in our DFT code. rev-vdW-DF2 made the structures and vibrations, from starts that learned potentials proposed, and r²SCAN+rVV10, optB88-vdW and RPBE are single points on those structures. optB88-vdW is close kin to rev-vdW-DF2, so their agreement shows little. RPBE has no dispersion, so it binds large fragments too weakly, to the slab and to each other. A star marks what is adsorbed. Energies are electronic, with no zero-point energy unless they say so. PET-MAD ran with D3 dispersion. The slab is Rh64, with its lowest 32 atoms held, in a cell of 1.01 nm² by 25 Å, with a dipole correction. Its k-mesh is 2×2 shifted for structures and 3×3 shifted for energies, which are extrapolated from a Gaussian smearing of 0.2 eV. Each energy had a search for lower electronic states. rev-vdW-DF2's also tested for a magnet, and the other methods have spin only where it found one. In a bond or a structure the slab's atoms are marked (s) and the layer's (l), and z is from the slab's highest atom under the layer alone. Atoms count as bonded within 1.22 times the sum of their covalent radii plus 0.1 Å, and hollows of different stacking aren't told apart. Wavenumbers are with the slab held still, so by the reduced mass the stretch of a bond to one of its atoms is too low, by up to about half where that atom is much the lighter. The layer is held still too, so the stretch of a heavy atom's bond to one of its light atoms can be several times too low. The layer's copies are spectators, and whatever the equation names is added to them. Every structure has that same count, which stay whole on the slab but are arranged anew, and its energy is taken against the layer alone, as its own search arranged it, which needn't be the lowest way. What is added can squeeze the spectators into the rest of a small cell, which can cost more than on a wide face at this coverage. Only a metal atom that is added, bare or in a complex, may bond to spectators, and not if one of its ligands is their like. Any other bond to one counts as another species, and so as another step. Whether such a layer would form, or last at a process's temperature, isn't tested here. Each reactant and product is at its lowest found, in a cell of its own with the whole layer.", "the_layer_alone_in_rev-vdW-DF2": {"copies_by_their_bonds": {"F to 2 Rh": 4, "F to 1 Rh": 3, "F to 3 Rh": 3}}, "search": "The learned potential PET-MAD began 36 scans and 80 guesses with the bonds half made, tried tops in 96 further arrangements of the spectators, and refined the lowest. DFT tried 2 of its lowest paths, and a lower one may exist. Moves between sites, of the spectators too, are taken to be faster than the step.", "known_errors": ["Against 15 barriers of small molecules on Ru, Rh, Ir and NiAl, derived from measurements (three are those of functionals that match molecular beams, one of them RPBE), the mean absolute error was 0.41 eV (46% of the mean size) in rev-vdW-DF2, 0.50 (55%) in r²SCAN+rVV10, 0.35 (39%) in optB88-vdW and 0.16 (18%) in RPBE. On average rev-vdW-DF2 put the 7 from the gas 0.56 eV (77%) too low, the 5 splittings on the surface 0.29 eV (31%) too low and the 3 recombinations 0.28 eV (22%) too high. In rev-vdW-DF2, 29 differences between them of over 0.2 eV (0.87 on average) were 58% off, and 86% had the right sign. So rev-vdW-DF2 missed our pass mark (0.2 eV and 25%, with differences under 50% off and 85% right in sign). RPBE met it. Trends between faces are barely tested. No measured case had a halogen, a precursor or a large ligand, or was on Mo or a silicide.", "That check is of clean faces. Among spectators only two values were checked, water's binding among O on Ru and CO's barrier to burning among O on Rh (with 0.44 of a layer, against the measured 0.5), and the mean absolute error was 0.18 eV (20% of the mean size) in rev-vdW-DF2, 0.33 (37%) in r²SCAN+rVV10, 0.18 (21%) in optB88-vdW and 0.27 (30%) in RPBE. These are too few for a pass.", "A lower arrangement may exist. A fragment that is no step's reactant has seldom had such a start.", "Of 161 random states and tops on covered faces, a search twice as long from another seed found one lower by over 0.1 eV for 29 (18%), by 1.12 eV at most, and only a higher one for 25. It found one for 1 of the 2 that had none.", "In 14 random cases with no spin in the narrower cells, VASP's r²SCAN+rVV10 gave the saddles' heights over their two ends within 0.008 eV of this program's on average (1.0% of their mean size), and 0.04 eV at worst."], "outcome": "The top is a saddle that was converged on DFT's forces, with a negative curvature along its mode. DFT relaxations from its two sides gave the structures before and after it. Those could stop at 0.05 eV/Å, so either may be a shelf and no true minimum.", "top_above_the_reactants_eV": {"covered": {"rev-vdW-DF2": 0.93, "r²SCAN+rVV10": 0.86, "optB88-vdW": 1.02, "RPBE": 1.38, "range": "0.52 eV, 50% of their mean size (0.16 eV without RPBE)"}, "clean": {"rev-vdW-DF2": 0.68, "r²SCAN+rVV10": 0.71, "optB88-vdW": 0.77, "RPBE": 0.73}}, "top_above_the_free_molecule_eV": {"covered": {"rev-vdW-DF2": -0.75, "r²SCAN+rVV10": -0.96, "optB88-vdW": -0.75, "RPBE": 0.6, "range": "1.56 eV, 204% of their mean size (0.21 eV without RPBE)", "signs": "differ, but only by RPBE's"}, "clean": {"rev-vdW-DF2": -0.08, "r²SCAN+rVV10": -0.24, "optB88-vdW": -0.04, "RPBE": 0.78}}, "top_above_the_products_eV": {"covered": {"rev-vdW-DF2": 1.22, "r²SCAN+rVV10": 1.04, "optB88-vdW": 1.27, "RPBE": 1.94, "range": "0.90 eV, 66% of their mean size (0.23 eV without RPBE)"}, "clean": {"rev-vdW-DF2": 0.81, "r²SCAN+rVV10": 0.94, "optB88-vdW": 0.81, "RPBE": 0.61}}, "reaction_energy_eV": {"covered": {"rev-vdW-DF2": -0.29, "r²SCAN+rVV10": -0.18, "optB88-vdW": -0.25, "RPBE": -0.56, "range": "0.38 eV, 119% of their mean size (0.11 eV without RPBE)", "signs": "agree"}, "clean": {"rev-vdW-DF2": -0.14, "r²SCAN+rVV10": -0.23, "optB88-vdW": -0.05, "RPBE": 0.11}}, "rise_of_the_top_from_the_clean_face_eV": {"rev-vdW-DF2": -0.67, "r²SCAN+rVV10": -0.73, "optB88-vdW": -0.71, "RPBE": -0.17, "range": "0.56 eV, 98% of their mean size (0.06 eV without RPBE)", "signs": "agree"}, "rates": {"about": "By transition-state theory, at kT/h over the highest in free energy of the top and the two sides, with no tunnelling, diffusion or count of equivalent paths. Where two fragments meet, a constant is per site, and is to be multiplied by both coverages. The adsorbate's atoms vibrate harmonically on a rigid slab, with imaginary modes and those under 50 cm⁻¹ raised to that, which understates the entropy of what is loosely bound. They leave out the layer's own vibrations and the entropy of its arrangements.", "°C": [200, 300, 400], "forward": {"rev-vdW-DF2_zero_point_change_to_the_top_eV": -0.16, "rev-vdW-DF2_prefactor_over_the_top_at_300_°C_per_s": "1.7e+12", "log10_rate_constant_per_s": {"rev-vdW-DF2": [4.0, 5.5, 6.5], "r²SCAN+rVV10": [4.8, 6.1, 7.1], "optB88-vdW": [3.0, 4.7, 5.9], "RPBE": [-0.8, 1.5, 3.2], "range": [5.6, 4.6, 3.9], "range_without_RPBE": [1.8, 1.4, 1.2]}}, "backward": {"rev-vdW-DF2_zero_point_change_to_the_top_eV": 0.03, "rev-vdW-DF2_prefactor_over_the_top_at_300_°C_per_s": "5.5e+11", "log10_rate_constant_per_s": {"rev-vdW-DF2": [-1.6, 0.7, 2.4], "r²SCAN+rVV10": [0.3, 2.3, 3.7], "optB88-vdW": [-2.1, 0.3, 2.0], "RPBE": [-9.3, -5.6, -3.0], "range": [9.6, 7.9, 6.7], "range_without_RPBE": [2.4, 2.0, 1.7]}}, "from_the_gas": {"about": "Of an ideal gas that is trapped at every collision, and then either leaves or takes this step, on 15 sites a nm². It assumes a free way to where the path begins, which may be a ready hole in the layer, so the real chance may be orders of magnitude lower.", "collisions_per_site_and_s_at_10_Pa": [12000.0, 11000.0, 10000.0], "log10_chance_per_collision_if_the_way_in_is_free": {"rev-vdW-DF2": [0.0, 0.0, 0.0], "r²SCAN+rVV10": [0.0, 0.0, 0.0], "optB88-vdW": [0.0, 0.0, 0.0], "RPBE": [-10.6, -9.5, -8.7], "range": [10.6, 9.5, 8.7], "range_without_RPBE": [0.0, 0.0, 0.0]}}}, "in_rev-vdW-DF2": {"apart": {"CH3CH2OH*": "O to 1 Rh", "CH3CHOH*": "no bond to the slab", "H*": "H to 3 Rh"}, "along_the_path": {"before": {"eV_against_the_top_on_the_structures_mesh": -0.76, "parting_C5–H6_Å": 1.11, "bonded": "O to 1 Rh"}, "top": {"eV_against_the_top_on_the_structures_mesh": 0.0, "parting_C5–H6_Å": 1.81, "bonded": "C to 1 Rh; H to 1 Rh; O to 1 Rh"}, "after": {"eV_against_the_top_on_the_structures_mesh": -0.22, "parting_C5–H6_Å": 2.52, "bonded": "C to 1 Rh; H to 3 Rh; O to 1 Rh"}}, "at_the_top": {"bonds_to_the_slab_Å": {"C5–Rh(s)": [2.3], "H6–Rh(s)": [1.57], "O8–Rh(s)": [2.19]}, "own_bonds_Å": {"C1–H2": 1.1, "C1–H3": 1.11, "C1–H4": 1.1, "C1–C5": 1.5, "C5–H7": 1.09, "C5–O8": 1.4, "O8–H9": 1.01}, "bader_charge_e": 0.49, "bader_charges_e": {"C1": 0.02, "H2": 0.06, "H3": 0.05, "H4": 0.1, "C5": 0.39, "H6": 0.08, "H7": 0.17, "O8": -1.02, "H9": 0.64}, "work_function_eV": {"the_layer_alone": 7.8, "with_it": 6.77}, "wavenumbers_cm-1": "498i 118 169 188 218 229 272 329 420 495 797 866 939 1016 1073 1121 1265 1348 1361 1407 1422 2007 2920 3014 3022 3062 3072", "to_the_nearest_spectators_Å": ["H9–F(l) 1.73", "H7–F(l) 1.85", "H9–F(l) 2.12"], "structure_Å": "C1 0.00 0.00 3.47; H2 1.05 0.32 3.56; H3 -0.55 0.34 4.37; H4 -0.04 -1.09 3.41; C5 -0.63 0.70 2.30; H6 0.69 -0.13 1.39; H7 -0.49 1.79 2.30; O8 -1.99 0.42 2.12; H9 -2.16 -0.56 2.31; Rh(s) 0.07 0.56 0.12; Rh(s) -2.54 0.58 0.00; F(l) -1.39 -2.05 1.89; F(l) -1.30 3.39 1.85; F(l) -4.02 -1.46 1.87"}}, "notes": ["CH3CHOH* is bound differently on the clean face (C to 1 Rh; O to 1 Rh), so the two faces' values are of unlike states."], "doubts": ["The barrier to getting through the layer from the gas has no estimate here, and may be what limits this step.", "Some of these results are doubtful; see the notes after them."], "notes_on_the_results": {"doubts": ["CH3CHOH* has no bond to the surface, but a Bader charge of +0.85 e in rev-vdW-DF2. The energy of such a transfer of charge depends on the cell's area, and these functionals tend to overstate it."]}, "run_times": ["a search for a fragment's layers with the learned potential PET-MAD (88 atoms): 1,709 s on 16 vCPUs (AMD EPYC).", "anneals by molecular dynamics, and relaxations with a learned potential, and not DFT (74 atoms): 104 s on one shared H100.", "relaxations with a learned potential, and not DFT (74 atoms): 1 s on one shared H100.", "rev-vdW-DF2 relaxation of a slab in our DFT code, 4 runs (74 atoms): 43 to 80 s each on 16 vCPUs (AMD EPYC).", "rev-vdW-DF2 single point on a slab in our DFT code, with a search for lower electronic states, 4 runs (74 to 83 atoms): 21 to 682 s each on 16 vCPUs (AMD EPYC, Intel Xeon).", "a search for a fragment's poses with the learned potential PET-MAD (73 atoms): 533 s on 16 vCPUs (AMD EPYC).", "a search for a step's saddles with the learned potential PET-MAD, 2 runs (73 to 83 atoms): 843 to 4,402 s each on 16 vCPUs (AMD EPYC).", "a search for a fragment's poses among spectators with the learned potential PET-MAD (83 atoms): 293 s on 16 vCPUs (AMD EPYC).", "rev-vdW-DF2 search for a saddle and its ends in our DFT code, with the learned potential PET-MAD choosing the steps (83 atoms): 639 s on 16 vCPUs (AMD EPYC).", "r²SCAN+rVV10 single point on a slab in our DFT code, with a search for lower electronic states, 2 runs (74 to 83 atoms): 204 to 402 s each on 16 vCPUs (AMD EPYC, Intel Xeon).", "optB88-vdW single point on a slab in our DFT code, with a search for lower electronic states, 2 runs (74 to 83 atoms): 104 to 168 s each on 16 vCPUs (Intel Xeon).", "RPBE single point on a slab in our DFT code, with a search for lower electronic states, 2 runs (74 to 83 atoms): 83 to 177 s each on 16 vCPUs (Intel Xeon).", "rev-vdW-DF2 force constants of an adsorbate by finite differences in our DFT code, 2 runs (83 atoms): 521 to 696 s each on 16 vCPUs (Intel Xeon)."]}